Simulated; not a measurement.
{"formula": "Hf2MnCu", "space_group": "P4/mmm", "property": "plasma frequency and Fermi velocity", "method": {"name": "r²SCAN", "program": "The DFT code and BoltzTraP2 26.3.1", "known_error": "In our tests on 28 metals, its plasma frequencies missed the measured ones by 13% in the median and were mostly too high, most of all in the magnets Fe and FeSn, at 1.7 and 2.6 times the measured."}, "notes": ["BoltzTraP2 interpolated the bands from 660 irreducible k-points. The sums over the Fermi surface are at 300 K, without spin–orbit coupling. The plasma frequency is Drude's, unscreened. All electrons are taken to have one mean free path λ, which isn't calculated. Correlations that make electrons heavier are left out.", "These are the figures of the magnetic order that is given, and can change much with that order.", "The remaining notes are on the crystal's structure and ground state.", "r²SCAN can give a metal moments that are too large, or that the real one lacks, and can choose the wrong order."], "values": {"plasma_frequency_eV": 4.37, "rms_fermi_velocity_1e5_m_per_s": 4.23, "resistivity_times_mean_free_path_1e-16_ohm_m2": 11.8, "lowest_plasma_frequency_eV": 3.13, "highest_plasma_frequency_eV": 4.87, "resistivity_times_mean_free_path_along_best_axis_1e-16_ohm_m2": 9.55, "resistivity_times_mean_free_path_along_worst_axis_1e-16_ohm_m2": 21.8, "spin_polarisation_of_current_percent": 14}, "structure": {"cell": {"a": 3.19, "c": 6.798}, "sites": [["Hf", "2g", 0, 0, 0.2551], ["Mn", "1c", 0.5, 0.5, 0], ["Cu", "1d", 0.5, 0.5, 0.5]], "relaxed_in": "r²SCAN", "starting_structure": "a calculated one from the Alexandria database"}, "ground_state": {"method": "r²SCAN", "program": "dft", "energy_above_hull_meV_per_atom": 81, "magnetic_order": "ferromagnetic"}, "notes_on_the_results": {"notes": ["The plasma frequency is 4.87 eV in the ab plane and 3.13 along c, with a root mean square of 4.37.", "The resistivity times λ is 9.55 × 10⁻¹⁶ Ω m² in the ab plane and 21.8 along c, with a harmonic mean of 11.8.", "The mean plasma frequency is 3.29 eV for the majority spin and 2.87 eV for the minority spin, which add in squares. In these sums the two spins have 0.24 and 0.47 states per eV and atom, with root-mean-square velocities of 5.48 and 3.41 × 10⁵ m/s. With one relaxation time, the current's spin polarisation is 14%, in favour of the majority spin."]}, "run_times": {"this_property": ["r²SCAN single point with band energies, 5 runs (4 atoms, 3,072 k-points, spin-polarised): from 16 s (bands at 108 k-points) to 27 s (bands at 660 k-points) on 16 vCPUs (AMD EPYC), summing to 1.8 min.", "BoltzTraP2, band interpolation and Boltzmann transport, 3 runs (4 atoms, 8 bands): from 10 s (108 irreducible k-points) to 11 s (660 irreducible k-points) on 4 vCPUs (Intel Xeon), summing to 31 s.", "Together these used 30 vCPU-minutes."]}}